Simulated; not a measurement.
{"formula": "K4Mg3Cl10", "space_group": "I4/mmm", "property": "effective masses", "method": {"name": "r²SCAN+rVV10 without spin–orbit coupling or phonons, as the bare bands' conductivity masses, averaged over each edge's carriers at 300 K", "program": "The DFT code and BoltzTraP2 26.3.1", "known_error": "We have no test on bands as narrow as its holes', whose masses depend strongly on the functional, and whose real carriers often hop as small polarons, while in our tests the electrons' masses of 12 semiconductors were 8% off HSE06's."}, "notes": ["A carrier's mass is the harmonic mean over directions.", "The distance to the next band is the least at one k-point, among the states within 0.1 eV of the edge.", "Coordinates of k are in the reciprocal axes of the conventional cell.", "The remaining notes are on the crystal's structure and ground state.", "The gap of a halide in r²SCAN+rVV10 is typically 25 to 35% too narrow, by our tests."], "structure": {"cell": {"a": 4.926, "c": 35.095}, "sites": [["K", "4e", 0, 0, 0.2992], ["K", "4e", 0, 0, 0.4312], ["Mg", "2a", 0, 0, 0], ["Mg", "4e", 0, 0, 0.1423], ["Cl", "4c", 0, 0.5, 0], ["Cl", "4e", 0, 0, 0.0704], ["Cl", "4e", 0, 0, 0.212], ["Cl", "8g", 0, 0.5, 0.1392]], "relaxed_in": "r²SCAN+rVV10", "starting_structure": "a calculated one from the Alexandria database"}, "values": {"electron_mass_mₑ": 0.47, "electron_masses_by_direction_mₑ": {"in the ab plane": 0.4, "along c": 0.77}, "electron_density_of_states_mass_mₑ": 0.47, "effective_density_of_conduction_states_at_300_K_per_cm3": 8e+18, "conduction_bottom_at": "Γ", "distance_to_the_next_conduction_band_eV": 0.25, "hole_mass_mₑ": 3.8, "hole_masses_by_direction_mₑ": {"in the ab plane": 2.8, "along c": 12}, "hole_density_of_states_mass_mₑ": 6.8, "effective_density_of_valence_states_at_300_K_per_cm3": 4.5e+20, "valence_top_at": "zone-boundary point k = (0.5, 0.5, 0)", "distance_to_the_next_valence_band_eV": 0.0}, "ground_state": {"method": "r²SCAN+rVV10", "program": "dft", "energy_above_hull_meV_per_atom": 18, "magnetic_order": "none"}, "run_times": {"this_property": ["r²SCAN+rVV10 single point with band energies, 6 runs (17 atoms, 25 k-points): from 7 s (bands at 22 k-points) to 32 s (bands at 320 k-points) on 16 vCPUs (AMD EPYC), summing to 99 s.", "BoltzTraP2, band interpolation and Boltzmann transport (17 atoms, 10 bands, 390 irreducible k-points): 8 s on 4 vCPUs (AMD EPYC).", "Together these used 27 vCPU-minutes."]}}